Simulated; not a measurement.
{"formula": "RuIrSi2", "space_group": "Cm", "property": "Mössbauer parameters", "of": {"nucleus": "193Ir"}, "method": {"name": "r²SCAN", "program": "dft", "known_error": "These runs use's own PAW data, which differ from the ground state's."}, "notes": ["Spin–orbit coupling is left out, which can move the gradients at and beside Ir. In our tests it moved some heavy elements' by next to nothing, and Bi's in Bi₂Se₃ by over half.", "Where the asymmetry is near 1, the signs and Vzz's axis say little."], "structure": {"cell": {"a": 8.669, "b": 2.887, "c": 4.264, "beta": 104.18}, "sites": [["Ru", "2a", 0, 0, 0], ["Ir", "2a", 0.2282, 0, 0.5963], ["Si", "2a", 0.4869, 0, 0.4719], ["Si", "2a", 0.7368, 0, 0.109]], "relaxed_in": "r²SCAN", "starting_structure": "a calculated one from the Alexandria database"}, "values": {"sites": {"Ir": {"isomer_shift_mm_per_s": -0.5, "quadrupole_splitting_mm_per_s": 3.17, "Vzz_1e21_V_per_m2": 18.0, "asymmetry": 0.97}}}, "ground_state": {"method": "r²SCAN", "program": "dft", "energy_above_hull_meV_per_atom": 100, "magnetic_order": "none"}, "notes_on_the_results": {"notes": ["The parameters are for atoms at rest. Velocities are for the γ ray of 73 keV. The splitting has the sign of eQVzz, for the ground level's tabulated quadrupole moment Q of +751 mb (Stone, IAEA, INDC(NDS)-0833, 2021).", "At Ir the asymmetry is so near 1 that the quadrupole splitting and Vzz have no sign.", "By Löwdin's projections in the DFT code, Ir's d orbitals hold 8.08 electrons, and dxy + dx²−y² − (dxz + dyz)/2 − dz² is −0.03, with z along the axis of Vzz. These counts move charge from anions to cations, so they compare only between sites with like neighbours, and to about 0.03 electron. A positive imbalance makes Vzz more positive, but uneven p orbitals, which aren't counted, often outweigh it.", "The isomer shift is against Ir metal, from the density at the nucleus by a straight line that is fitted to the measured shifts of 7 sites. So few sites make the known error itself unsure, and five of them are complex ions, which we calculated in salts of our own choice."]}, "run_times": {"this_property": ["r²SCAN single point with electric field gradients (4 atoms, 21,296 k-points): 73 s on 16 vCPUs (Intel Xeon).", "r²SCAN single point with electric field gradients on a coarser k-mesh as a check (4 atoms, 8,192 k-points): 2.7 min on 4 vCPUs (Intel Xeon).", "r²SCAN single point (4 atoms, 4,680 k-points): 52 s on 16 vCPUs (Intel Xeon).", "Together these used 44 vCPU-minutes."]}}